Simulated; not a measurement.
{"material": "amorphous SiO₂/largely crystalline HfO₂ with an oxide layer of 50% Sc and 50% Tc", "family": "dipole layers between amorphous silica and largely crystalline hafnia", "design": {"dopant": "Sc", "codopant": "Tc", "share": 50}, "added_cations_1e14_per_cm2": {"Sc": 3.63, "Tc": 3.63}, "method": "Learned potentials made this structure. NEP89 quenched the two films, and PET-MAD relaxed them, and then, with every mass set to 25 u, melted the middle of the stack at 5000 K, held it at 3200 K for 4.5 ps, cooled it to 1400 K in 9 ps and then to 100 K, and relaxed it. r²SCAN at 500 eV (PAW, Γ point, dipole correction) then relaxed it for up to 12 steps, towards 0.12 eV/Å. Atoms tagged 0 stayed where the potentials put them, and those tagged 2 moved as one body. The undoped stacks' and crystalline oxides' values were calculated beforehand in the DFT code, with the same PAW files. A threshold shift is the vacuum step of a blank, which is the same stack with a layer of HfO₂, less this stack's. In trials with Tc alone, no chain of bonds joined the silica to the hafnia in 8 of 11 cells. The shift of such a cell is that of two separate faces with the oxide between them, and not of a bonded gate stack.", "check_against_measurements": "This method missed its check: for six elements, differences between mean shifts were 0.32 V off, where 0.25 was allowed and predicting no change gives 0.44. That supports a large change's direction, and not its size. The other quantities are unchecked. Measured with Sc alone, in other stacks: −0.05 V for a whole film of its oxide, with fixed charge taken out (Adachi et al., ECS Transactions 11(4), 157, 2007). No measured shift was compared for Tc.", "limits": "There is no silicon channel, gate metal or fixed charge, and the layer was put at the interface by hand. The potentials have no explicit long-range electrostatics. PET-MAD's energies favour large dipoles more than r²SCAN's do, so it probably exaggerates differences between layers. The slab's free faces can set its gap. The melt's height is fixed by an assumed volume for each oxide, which the added thickness mostly repeats.", "note": "This is one small glass. Its step scatters from glass to glass by 0.6 to 1.2 V, depending on the layer, so only the mean of many is a prediction. A state's shares are as the DFT code divides it among the atoms, and another division would give other shares.", "zero_of_the_shifts": "The blank only adds HfO₂ to HfO₂, which should shift nothing, yet its vacuum step lies 0.26 ± 0.05 V from that of the stack with no layer, for an unknown cause. So the zero of these shifts is unsure by about that much, and those from the blank were mostly more negative than the measured ones. This layer's mean shift is negative from the blank and positive from the stack with no layer, so the calculation doesn't show which way it moves a threshold.", "threshold_shift_of_all_cells_V": {"mean": -0.241, "standard_error": 0.084, "cells": 105, "mean_from_the_stack_with_no_layer": 0.039}, "left_out_of_the_mean_because": "the gap was under 0.2 eV", "r2SCAN": {"vacuum_step_hafnia_less_silica_eV": -1.86, "slab_gap_eV": 0.025, "highest_filled_state_shares": {"Si": 0.04, "O": 0.95, "Hf": 0.0, "Sc": 0.0, "Tc": 0.01}, "lowest_empty_state_shares": {"Si": 0.0, "O": 0.47, "Hf": 0.02, "Sc": 0.01, "Tc": 0.5}, "threshold_shift_V": 0.464, "largest_force_left_eV_per_angstrom": 0.106, "dopants": {"Sc": {"effective_coordination_number": 4.67, "oxygen_bond_angstrom": 2.069, "share_of_its_oxygens_on_Si": 0.35, "share_of_its_oxygens_on_Hf": 0.5}, "Tc": {"effective_coordination_number": 4.06, "oxygen_bond_angstrom": 1.735, "share_of_its_oxygens_on_Si": 0.06, "share_of_its_oxygens_on_Hf": 0.41}}, "Si_O_Si_bridges": 42, "oxygens_on_one_Si": 12, "O_O_bonds": 0}, "structure_from_the_learned_potentials": {"cell_angstrom": [10.5, 10.5, 30.0], "elements": "Si O O Si O O O O O O O O O O Si O O O O Si O Si O Si O O O Si O O Si O Si Si O O O O O Si O O Si Si Si Si Si O O O O O O Si Si O O O Si Si Si Si O O O O O O Si Si O O O O Hf O O Hf Hf O O Hf O O O O O Hf Hf O O Hf Hf O O Hf O O O O O Hf O O O Hf Hf Hf O O Hf O O O Hf O O O O O O O O Hf O Hf Hf Hf Hf O O O O O O O O Hf Hf Hf Hf O O O O Sc O O Tc Sc O Sc O Tc O O O O O O O O O O O Sc Tc Tc O O O O", "tags": "1001111100110100100000001010110110011001000101000001100100111100111110012212212222211111122211212111212122211212122211221122112121112212122211111111111111111111111111111111", "positions_angstrom": [[5.576, 5.259, 9.658], [6.033, 1.217, 6.096], [3.886, 8.082, 8.412], [3.586, 3.924, 11.489], [1.556, 10.071, 10.998], [0.416, 3.242, 13.52], [10.412, 0.516, 9.176], [7.098, 4.918, 10.112], [4.447, 2.524, 7.822], [1.002, 2.716, 5.059], [3.886, 5.261, 12.476], [7.201, 2.637, 11.071], [8.086, 0.843, 7.782], [1.602, 7.845, 9.615], [3.244, 1.565, 8.352], [6.092, 9.52, 7.628], [1.967, 3.853, 11.526], [9.304, 9.105, 7.831], [6.905, 5.936, 5.824], [1.547, 9.244, 5.663], [5.449, 5.414, 8.075], [9.769, 4.477, 8.292], [0.288, 3.91, 7.192], [2.596, 6.413, 5.786], [7.078, 8.693, 12.105], [10.462, 9.365, 5.384], [8.035, 10.12, 10.105], [6.982, 0.121, 6.798], [2.274, 7.383, 15.585], [4.32, 4.281, 10.08], [2.14, 1.703, 5.674], [9.442, 4.054, 11.535], [5.136, 6.339, 12.188], [4.805, 9.402, 8.599], [7.857, 9.764, 5.73], [8.854, 3.307, 9.035], [0.856, 4.88, 19.313], [8.753, 5.523, 7.602], [1.642, 5.239, 5.188], [5.038, 10.034, 20.007], [5.622, 3.816, 5.923], [9.032, 7.354, 5.767], [8.516, 5.862, 6.038], [6.091, 2.176, 12.168], [4.952, 2.414, 6.272], [1.05, 0.923, 10.254], [9.152, 8.893, 6.195], [4.192, 6.049, 5.766], [2.104, 0.169, 5.122], [2.278, 7.878, 5.081], [9.487, 4.816, 5.176], [2.434, 1.673, 9.758], [10.257, 8.104, 11.47], [5.515, 5.344, 6.439], [2.284, 7.912, 8.163], [5.419, 9.51, 10.097], [2.138, 6.531, 7.341], [2.01, 1.713, 7.31], [8.961, 10.4, 8.786], [1.346, 8.486, 11.048], [0.414, 3.367, 11.907], [8.204, 3.75, 10.455], [3.814, 0.082, 8.19], [1.738, 9.137, 7.266], [0.107, 5.165, 9.47], [0.324, 1.868, 11.315], [5.266, 6.576, 10.601], [6.183, 0.574, 12.006], [6.71, 9.844, 11.049], [0.465, 4.179, 5.601], [3.65, 2.209, 5.324], [2.027, 7.841, 12.362], [7.234, 10.062, 24.875], [1.986, 3.05, 24.892], [7.562, 8.35, 20.714], [1.986, 10.055, 24.88], [4.429, 6.548, 24.941], [4.908, 3.02, 19.608], [5.858, 3.051, 23.4], [9.673, 3.054, 24.938], [7.233, 3.058, 24.868], [0.613, 10.056, 23.408], [9.675, 6.558, 24.932], [0.887, 6.618, 21.231], [9.984, 6.498, 17.216], [5.938, 10.043, 21.369], [6.115, 3.052, 21.285], [6.762, 4.476, 14.581], [2.209, 4.863, 20.775], [1.986, 6.558, 24.89], [4.43, 3.045, 24.936], [0.615, 3.057, 23.417], [2.054, 8.353, 20.736], [8.77, 4.516, 14.995], [9.999, 4.805, 23.123], [4.999, 6.399, 19.505], [2.022, 8.303, 22.928], [1.187, 7.942, 18.948], [4.129, 6.884, 17.612], [3.726, 4.754, 19.449], [7.27, 8.305, 22.923], [10.157, 3.131, 15.304], [9.997, 8.307, 23.117], [5.612, 8.589, 19.454], [2.025, 4.808, 22.935], [8.528, 8.306, 24.505], [3.278, 1.298, 24.513], [1.852, 1.312, 20.746], [8.682, 8.082, 19.119], [7.272, 4.813, 22.919], [9.996, 6.684, 19.498], [4.429, 10.048, 24.939], [0.982, 10.031, 21.285], [9.675, 10.056, 24.931], [8.525, 1.306, 24.502], [7.269, 1.306, 22.917], [6.464, 5.794, 12.949], [8.68, 6.527, 21.117], [9.998, 1.309, 23.118], [4.742, 1.299, 23.117], [8.442, 10.099, 20.858], [0.858, 1.667, 19.076], [4.747, 4.802, 23.126], [3.278, 8.298, 24.514], [0.846, 3.118, 21.256], [7.55, 4.77, 20.806], [8.525, 4.805, 24.505], [8.275, 5.256, 17.053], [5.86, 10.051, 23.406], [3.342, 2.677, 20.754], [8.731, 5.07, 19.07], [4.753, 5.697, 15.224], [2.022, 1.31, 22.929], [4.746, 8.299, 23.123], [9.556, 3.48, 17.272], [7.235, 6.557, 24.884], [3.406, 10.037, 20.223], [0.616, 6.556, 23.414], [5.864, 6.552, 23.411], [3.281, 4.799, 24.518], [10.173, 3.246, 19.217], [5.583, 0.985, 19.419], [7.824, 0.366, 17.386], [7.911, 9.327, 15.079], [4.514, 2.678, 12.004], [6.798, 7.842, 13.796], [6.574, 6.585, 17.828], [2.586, 0.384, 16.561], [8.8, 10.351, 16.131], [0.929, 7.806, 16.904], [4.732, 7.592, 13.139], [7.43, 1.203, 20.893], [6.151, 6.49, 21.183], [3.013, 2.001, 16.372], [1.551, 2.986, 16.156], [3.943, 2.148, 14.986], [0.798, 6.009, 13.624], [3.407, 6.851, 20.709], [3.966, 2.538, 17.729], [6.552, 2.78, 13.605], [9.376, 1.28, 15.23], [10.172, 9.549, 16.784], [6.678, 4.117, 16.5], [6.158, 4.635, 19.342], [8.588, 2.894, 20.421], [2.928, 6.84, 13.89], [5.425, 6.848, 16.405], [10.389, 7.403, 13.164], [7.183, 6.498, 15.49], [8.761, 6.987, 13.411], [0.169, 8.598, 14.322], [5.404, 8.39, 15.698]]}, "structure_after_r2SCAN": {"cell_angstrom": [10.5, 10.5, 30.0], "elements": "Si O O Si O O O O O O O O O O Si O O O O Si O Si O Si O O O Si O O Si O Si Si O O O O O Si O O Si Si Si Si Si O O O O O O Si Si O O O Si Si Si Si O O O O O O Si Si O O O O Hf O O Hf Hf O O Hf O O O O O Hf Hf O O Hf Hf O O Hf O O O O O Hf O O O Hf Hf Hf O O Hf O O O Hf O O O O O O O O Hf O Hf Hf Hf Hf O O O O O O O O Hf Hf Hf Hf O O O O Sc O O Tc Sc O Sc O Tc O O O O O O O O O O O Sc Tc Tc O O O O", "tags": "1001111100110100100000001010110110011001000101000001100100111100111110012212212222211111122211212111212122211212122211221122112121112212122211111111111111111111111111111111", "positions_angstrom": [[5.546, 5.265, 9.652], [6.033, 1.217, 6.096], [3.886, 8.082, 8.412], [3.539, 3.916, 11.464], [1.538, 10.074, 10.985], [0.345, 3.262, 13.495], [10.403, 0.521, 9.171], [7.064, 4.936, 10.123], [4.447, 2.524, 7.822], [1.002, 2.716, 5.059], [3.829, 5.254, 12.453], [7.139, 2.642, 11.035], [8.086, 0.843, 7.782], [1.592, 7.831, 9.612], [3.244, 1.565, 8.352], [6.092, 9.52, 7.628], [1.924, 3.853, 11.519], [9.304, 9.105, 7.831], [6.905, 5.936, 5.824], [1.547, 9.244, 5.663], [5.449, 5.414, 8.075], [9.769, 4.477, 8.292], [0.288, 3.91, 7.192], [2.596, 6.413, 5.786], [7.056, 8.698, 12.09], [10.462, 9.365, 5.384], [8.028, 10.133, 10.102], [6.982, 0.121, 6.798], [2.195, 7.367, 15.555], [4.291, 4.283, 10.069], [2.14, 1.703, 5.674], [9.383, 4.027, 11.517], [5.06, 6.344, 12.155], [4.805, 9.402, 8.599], [7.857, 9.764, 5.73], [8.814, 3.319, 9.015], [0.739, 4.902, 19.242], [8.753, 5.523, 7.602], [1.642, 5.239, 5.188], [4.903, 10.061, 19.932], [5.622, 3.816, 5.923], [9.032, 7.354, 5.767], [8.516, 5.862, 6.038], [6.043, 2.173, 12.136], [4.952, 2.414, 6.272], [1.042, 0.93, 10.24], [9.152, 8.893, 6.195], [4.192, 6.049, 5.766], [2.104, 0.169, 5.122], [2.278, 7.878, 5.081], [9.487, 4.816, 5.176], [2.431, 1.677, 9.757], [10.2, 8.143, 11.429], [5.515, 5.344, 6.439], [2.284, 7.912, 8.163], [5.408, 9.504, 10.096], [2.138, 6.531, 7.341], [2.01, 1.713, 7.31], [8.957, 10.399, 8.781], [1.3, 8.494, 11.025], [0.369, 3.37, 11.875], [8.156, 3.751, 10.429], [3.814, 0.082, 8.19], [1.738, 9.137, 7.266], [0.091, 5.119, 9.496], [0.311, 1.861, 11.312], [5.21, 6.583, 10.576], [6.156, 0.574, 11.988], [6.698, 9.852, 11.032], [0.465, 4.179, 5.601], [3.65, 2.209, 5.324], [1.929, 7.848, 12.361], [7.1, 10.083, 24.808], [1.852, 3.072, 24.826], [7.426, 8.375, 20.65], [1.852, 10.076, 24.813], [4.295, 6.569, 24.874], [4.774, 3.043, 19.556], [5.724, 3.072, 23.334], [9.539, 3.076, 24.872], [7.099, 3.079, 24.802], [0.479, 10.077, 23.342], [9.541, 6.579, 24.865], [0.755, 6.642, 21.167], [9.868, 6.509, 17.156], [5.796, 10.077, 21.299], [5.978, 3.064, 21.221], [6.646, 4.474, 14.555], [2.072, 4.899, 20.707], [1.852, 6.579, 24.824], [4.296, 3.066, 24.869], [0.481, 3.078, 23.351], [1.921, 8.38, 20.675], [8.664, 4.522, 14.932], [9.865, 4.826, 23.056], [4.872, 6.415, 19.447], [1.888, 8.324, 22.862], [1.052, 7.959, 18.89], [4.016, 6.961, 17.563], [3.595, 4.779, 19.388], [7.136, 8.326, 22.857], [10.028, 3.137, 15.252], [9.863, 8.328, 23.05], [5.484, 8.623, 19.38], [1.891, 4.829, 22.869], [8.394, 8.327, 24.439], [3.144, 1.319, 24.447], [1.721, 1.33, 20.681], [8.54, 8.095, 19.051], [7.138, 4.834, 22.853], [9.861, 6.706, 19.44], [4.295, 10.069, 24.872], [0.854, 10.056, 21.214], [9.541, 10.077, 24.865], [8.391, 1.327, 24.436], [7.135, 1.327, 22.85], [6.384, 5.801, 12.922], [8.554, 6.545, 21.059], [9.864, 1.33, 23.052], [4.608, 1.32, 23.05], [8.309, 10.118, 20.8], [0.745, 1.692, 19.001], [4.613, 4.823, 23.059], [3.144, 8.319, 24.448], [0.702, 3.139, 21.18], [7.421, 4.786, 20.747], [8.391, 4.826, 24.439], [8.168, 5.257, 17.01], [5.726, 10.072, 23.339], [3.206, 2.706, 20.689], [8.615, 5.074, 19.02], [4.67, 5.703, 15.194], [1.888, 1.331, 22.862], [4.612, 8.32, 23.056], [9.475, 3.491, 17.214], [7.101, 6.578, 24.818], [3.272, 10.056, 20.153], [0.482, 6.577, 23.347], [5.73, 6.573, 23.344], [3.147, 4.82, 24.452], [10.058, 3.266, 19.182], [5.433, 1.012, 19.34], [7.702, 0.355, 17.31], [7.862, 9.305, 15.008], [4.464, 2.667, 11.975], [6.715, 7.846, 13.76], [6.451, 6.589, 17.782], [2.468, 0.367, 16.493], [8.708, 10.339, 16.082], [0.824, 7.805, 16.853], [4.652, 7.6, 13.088], [7.301, 1.226, 20.829], [6.022, 6.522, 21.114], [2.896, 1.984, 16.307], [1.458, 2.982, 16.08], [3.853, 2.127, 14.941], [0.715, 6.03, 13.587], [3.271, 6.877, 20.633], [3.814, 2.546, 17.67], [6.486, 2.774, 13.578], [9.261, 1.262, 15.172], [10.073, 9.567, 16.776], [6.612, 4.073, 16.464], [6.03, 4.65, 19.289], [8.456, 2.913, 20.365], [2.857, 6.827, 13.873], [5.316, 6.897, 16.364], [10.305, 7.418, 13.115], [7.081, 6.49, 15.461], [8.688, 6.962, 13.338], [0.053, 8.614, 14.279], [5.342, 8.422, 15.597]]}, "run_times": ["melt and quench of 2 cells with the learned potential PET-MAD, 64 runs (172 atoms): 2,296 to 7,483 s each on 4 vCPUs (AMD EPYC, Intel Xeon).", "r²SCAN relaxation, 128 runs (172 atoms): 174 to 1,281 s each on 16 vCPUs (AMD EPYC, Intel Xeon).", "HSE06 single point, 4 runs (172 atoms): 741 to 2,002 s each on 16 vCPUs (AMD EPYC, Intel Xeon)."]}